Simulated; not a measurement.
{"formula": "C7H12N4O5", "space_group": "P2_1", "property": "effective masses", "method": {"name": "r²SCAN+rVV10 without spin–orbit coupling or phonons, as the bare bands' conductivity masses, averaged over each edge's carriers at 300 K", "program": "The DFT code and BoltzTraP2 26.3.1"}, "notes": ["A carrier's mass is the harmonic mean over directions.", "The distance to the next band is the least at one k-point, among the states within 0.1 eV of the edge.", "A density-of-states mass gives the effective density of states at 300 K, and can lie under the conductivity mass where a band isn't parabolic.", "Values are capped at 50 mₑ. A heavier mass is only rough, and the interpolation's noise can make it far too light.", "Coordinates of k are in the reciprocal axes of the conventional cell.", "The remaining notes are on the crystal's structure and ground state.", "In a crystal of molecules, the gap in r²SCAN+rVV10 was typically 35 to 45% narrower than by G₀W₀ in our tests."], "caution": "Some of these results are doubtful; see the notes after them.", "structure": {"cell": {"a": 7.041, "b": 6.087, "c": 11.205, "beta": 105.65}, "sites": [["C", "2a", 0.0397, 0, 0.0973], ["C", "2a", 0.1273, 0.4703, 0.5056], ["C", "2a", 0.1289, 0.3953, 0.8641], ["C", "2a", 0.2323, 0.8682, 0.1314], ["C", "2a", 0.2774, 0.2153, 0.235], ["C", "2a", 0.2942, 0.3223, 0.3607], ["C", "2a", 0.3473, 0.9729, 0.2535], ["H", "2a", -0.0045, 0.0323, -0.0022], ["H", "2a", 0.0246, -0.0025, 0.4927], ["H", "2a", -0.0001, 0.3615, 0.3193], ["H", "2a", 0.081, 0.354, 0.7655], ["H", "2a", 0.1743, 0.2447, 0.9174], ["H", "2a", 0.1957, 0.3546, 0.5793], ["H", "2a", 0.2094, 0.6245, 0.522], ["H", "2a", 0.2063, 0.6954, 0.1485], ["H", "2a", 0.3076, 0.7619, -0.0167], ["H", "2a", 0.3911, 0.8792, 0.426], ["H", "2a", 0.4153, 0.4698, 0.9149], ["H", "2a", 0.5068, 0.96, 0.2679], ["O", "2a", 0.0842, 0.2099, 0.1613], ["O", "2a", 0.2831, 0.8764, 0.3493], ["O", "2a", 0.2887, 0.5477, 0.8867], ["O", "2a", 0.3391, 0.8882, 0.0412], ["O", "2a", 0.4614, 0.343, 0.4313], ["N", "2a", 0.1281, 0.379, 0.3863], ["N", "2a", 0.2978, 0.9983, 0.7382], ["N", "2a", 0.3934, 0.3436, 0.165], ["N", "2a", 0.447, 0.9182, 0.778]], "relaxed_in": "r²SCAN+rVV10", "starting_structure": "a measured one from the Crystallography Open Database"}, "values": {"electron_mass_mₑ": 39, "electron_masses_by_direction_mₑ": {"along a": 27, "along b": 28, "normal to the ab plane": "over 50"}, "electron_density_of_states_mass_mₑ": 24, "effective_density_of_conduction_states_at_300_K_per_cm3": 2.9e+21, "conduction_bottom_at": "zone-boundary point k = (0.5, 0, −0.5)", "distance_to_the_next_conduction_band_eV": 0.0, "hole_mass_mₑ": 23, "hole_masses_by_direction_mₑ": {"at 20° from [10−1]": 17, "along b": 26, "at 7° from [101]": 31}, "hole_density_of_states_mass_mₑ": 20, "effective_density_of_valence_states_at_300_K_per_cm3": 2.2e+21, "valence_top_at": "zone-boundary point k = (0.5, 0, −0.5)", "distance_to_the_next_valence_band_eV": 0.0}, "ground_state": {"method": "r²SCAN+rVV10", "program": "dft", "energy_above_hull_meV_per_atom": 299, "magnetic_order": "none"}, "notes_on_the_results": {"notes": ["Electrons, whose edge lies at the zone-boundary point k = (0.5, 0, −0.5): 27.3 mₑ along a, 28.1 along b and 190 normal to the ab plane, with a harmonic mean of 38.8. Their density-of-states mass, with all bands and valleys, is 23.7 mₑ. At the edge's own wavevector, the next band lies 0.03 eV higher. Among the states within 0.1 eV of the edge, that vertical distance falls to zero.", "HSE06 puts the valence top at zone-boundary point k = (0.5, 0.5, 0), so the holes' masses may differ from these.", "The remaining notes are on the crystal's structure and ground state.", "Its volume ends 7% smaller than in the measured structure from which it began. The calculation leaves out thermal and zero-point expansion."], "on_the_method": {"known_error": "We have no test on crystals of molecules or on bands as narrow as its electrons' and holes', whose masses depend strongly on the functional, and whose real carriers often hop as small polarons."}}, "run_times": {"this_property": ["r²SCAN+rVV10 single point with band energies, 4 runs (56 atoms, 24 k-points): from 14 s (bands at 39 k-points) to 85 s (bands at 320 k-points) on 16 vCPUs (AMD EPYC), summing to 3.5 min.", "BoltzTraP2, band interpolation and Boltzmann transport (56 atoms, 8 bands, 174 irreducible k-points): 3 s on 4 vCPUs (AMD EPYC).", "Together these used 56 vCPU-minutes."]}}